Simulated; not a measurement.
{"formula": "TlBiSnTe3", "space_group": "P2_1/m", "property": "Mössbauer parameters", "of": {"nucleus": "119Sn"}, "method": {"name": "r²SCAN+rVV10", "program": "dft", "known_error": "In our tests its isomer shifts missed 27 measured ones by 0.12 mm/s on average, and its splittings were typically a quarter off, and too large for tin(II)."}, "notes": ["The parameters are for atoms at rest. Velocities are for the γ ray of 23.87 keV. The splitting has the sign of eQVzz, for the excited level's tabulated quadrupole moment Q of −132 mb (Stone, IAEA, INDC(NDS)-0833, 2021).", "The isomer shift is against CaSnO₃ or SnO₂, from the density at the nucleus by a straight line that is fitted to the measured shifts of 27 sites. How well it ranks similar crystals hasn't been tested.", "Spin–orbit coupling is left out, which can move the gradients at and beside Tl, Bi, Sn and Te. In our tests it moved some heavy elements' by next to nothing, and Bi's in Bi₂Se₃ by over half.", "Where the asymmetry is near 1, the signs and Vzz's axis say little.", "The remaining notes are on the crystal's structure and ground state.", "The ground state's two gaps alone don't show whether spin–orbit coupling has inverted the bands.", "Without spin–orbit coupling, the gap in r²SCAN+rVV10 of a compound of Pb, Bi or Po can be far wider than the real one, as it is in PbTe and Bi₂Te₃.", "With spin–orbit coupling a gap in r²SCAN+rVV10 is usually too narrow, unless the bands are inverted, so it needn't be nearer the real one than the gap without."], "structure": {"cell": {"a": 9.629, "b": 4.401, "c": 9.994, "beta": 100.5}, "sites": [["Tl", "2e", 0.1609, 0.25, 0.1996], ["Bi", "2e", 0.6391, 0.25, 0.1561], ["Sn", "2e", 0.1247, 0.25, 0.5356], ["Te", "2e", 0.1213, 0.25, 0.8308], ["Te", "2e", 0.5877, 0.25, 0.8442], ["Te", "2e", 0.6734, 0.25, 0.4755]], "relaxed_in": "r²SCAN+rVV10", "starting_structure": "a calculated one from the Alexandria database"}, "values": {"sites": {"Sn": {"isomer_shift_mm_per_s": 2.85, "quadrupole_splitting_mm_per_s": 0.85, "Vzz_1e21_V_per_m2": -9.17, "asymmetry": 0.87, "Vzz_axis": "at 55° to its shortest bond (to Te)"}}}, "ground_state": {"method": "r²SCAN+rVV10", "program": "dft", "energy_above_hull_meV_per_atom": 43, "magnetic_order": "none"}, "notes_on_the_results": {"notes": ["By Löwdin's projections, Sn's valence shell holds 1.66 s and 2.19 p electrons, of which the p orbital along the axis of Vzz holds 0.81 electrons, and the two across it 0.69 each on average. These counts move charge from anions to cations, so they compare only between sites with like neighbours, and to about 0.03 electron. In our tests an imbalance of under 0.2 electron followed the gradient poorly. In a few test crystals an s electron was worth about +3.6 mm/s of shift, and a p electron −0.4."]}, "run_times": {"this_property": ["r²SCAN+rVV10 single point with electric field gradients (12 atoms, 90 k-points): 29 s on 16 vCPUs (Intel Xeon).", "r²SCAN+rVV10 single point (12 atoms, 90 k-points): 17 s on 16 vCPUs (Intel Xeon).", "Together these used 12 vCPU-minutes."]}}